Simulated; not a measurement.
{"formula": "InHfTe2", "space_group": "P-3m1", "property": "relaxed structure and formation energy", "method": {"name": "r²SCAN+rVV10", "program": "dft"}, "notes": ["A learned potential took the relaxation's first steps, and DFT finished it. No distortion of lower symmetry was looked for, except any that an order of spins or orbitals brings, so the crystal may be unstable against one.", "The values with spin–orbit coupling rest on a further run, with no atom moved. All the others leave it out.", "The hull is built from a list of measured and predicted phases of these elements, in the same method. Most of those were relaxed by a learned potential and then loosely by DFT, which in a few left the potential's cell as it was.", "In our tests the cohesive energies of 22 transition metals missed by 0.4 eV per atom on average, and a compound carries its elements' errors in proportion.", "The states at the Fermi level are averaged over about 0.1 eV.", "The formation energy is relative to fcc In, hcp Hf and trigonal Te.", "Our list of phases has no other structure of this formula, so none was compared."], "structure": {"cell": {"a": 3.935, "c": 8.766}, "sites": [["In", "1a", 0, 0, 0], ["Hf", "1b", 0, 0, 0.5], ["Te", "2d", "1/3", "2/3", 0.2972]], "relaxed_in": "r²SCAN+rVV10", "before_relaxation": {"source": "a calculated one from the Alexandria database", "space_group": "P-3m1", "cell": {"a": 3.946, "c": 8.918}, "sites": [["In", "1a", 0, 0, 0], ["Hf", "1b", 0, 0, 0.5], ["Te", "2d", "1/3", "2/3", 0.2985]]}}, "values": {"formation_energy_eV_per_atom": -0.639, "energy_above_hull_meV_per_atom": 97, "cohesive_energy_eV_per_atom": 4.22, "band_gap_eV": 0.0, "states_at_fermi_level_per_eV_per_atom": 0.36, "unenhanced_sommerfeld_coefficient_mJ_per_K2_per_mol_of_atoms": 0.86, "density_g_per_cm3": 7.75, "volume_Å3_per_atom": 29.38, "magnetic_order": "none", "formation_energy_with_spin_orbit_eV_per_atom": -0.63, "band_gap_with_spin_orbit_eV": 0.0, "states_at_fermi_level_with_spin_orbit_per_eV_per_atom": 0.37, "dimensions_of_bonding": 3, "is_polar": false, "nearest_neighbours_Å": {"Hf–Te": 2.88, "In–Te": 3.46}, "neighbours": {"In": "6 Te at 3.46 Å", "Hf": "6 Te at 2.88 Å [HfTe₆ octahedron, angles 86 to 94°]", "Te": "3 Hf at 2.88 Å and 3 In at 3.46 Å"}, "shortest_distances_of_other_pairs_Å": {"In–In": 3.93, "Hf–Hf": 3.93}, "lowest_mixture_of_other_formulas": [{"formula": "HfTe2", "space_group": "P-3m1", "share_of_atoms": 0.75, "formation_energy_eV_per_atom": -0.981, "structure_is_from": "the Materials Project"}, {"formula": "In", "share_of_atoms": 0.25}], "energy_above_that_mixture_meV_per_atom": 97}, "notes_on_the_results": {"notes": ["Through its 6 Te, In shares faces with 2 Hf, edges with 6 In, and corners with 12 Hf. Through its 6 Te, Hf shares faces with 2 In, edges with 6 Hf, and corners with 12 In.", "No lower state came from starting with parallel or opposed spins. The first, coarse run had moments, which died in the relaxation."], "on_the_method": {"known_error": "On compounds with a large volume per atom in our tests, it missed measured formation enthalpies by 0.06 eV per atom and volumes by 1.7% on average. Its competing phases and elements may have used any of our builds. Put on one zero, their energies agreed within 0.13 meV per atom in nine of ten, but about one magnetic run in fifty ended in another state."}}, "run_times": {"relaxation_and_ground_state": ["The learned potential PET-MAD, first guess at the structure, which DFT may not use (4 atoms): 13 s on 4 vCPUs (AMD EPYC).", "r²SCAN+rVV10 single point, 7 runs: from 4 s (4 atoms, 300 k-points, light settings) to 13 s (8 atoms, 150 k-points, spin-polarised, light settings) on 4 vCPUs (AMD EPYC), summing to 63 s.", "r²SCAN+rVV10 single point, 2 runs (8 atoms, 200 k-points, spin-polarised, light settings): 9 to 10 s each on 16 vCPUs (AMD EPYC).", "r²SCAN+rVV10 relaxation, 3 runs (4 atoms): from 11 s (400 k-points, spin-polarised, 6 steps) to 16 s (1,944 k-points, 4 steps) on 16 vCPUs (AMD EPYC), summing to 42 s.", "r²SCAN+rVV10 single point with band energies (4 atoms, 450 k-points, bands at 202 k-points): 13 s on 4 vCPUs (AMD EPYC).", "r²SCAN+rVV10 single point with density of states (4 atoms, 1,575 k-points): 9 s on 16 vCPUs (AMD EPYC).", "r²SCAN+rVV10+SOC single point with density of states (4 atoms, 1,575 k-points): 17 s on 16 vCPUs (AMD EPYC).", "Together these used 29 vCPU-minutes."]}}